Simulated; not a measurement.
{"formula": "C5H2Br2S3", "space_group": "P2_1/c", "property": "effective masses", "method": {"name": "r²SCAN+rVV10 without spin–orbit coupling or phonons, as the bare bands' conductivity masses, averaged over each edge's carriers at 300 K", "program": "The DFT code and BoltzTraP2 26.3.1"}, "notes": ["A carrier's mass is the harmonic mean over directions.", "The distance to the next band is the least at one k-point, among the states within 0.1 eV of the edge.", "Coordinates of k are in the reciprocal axes of the conventional cell.", "The remaining notes are on the crystal's structure and ground state.", "In a crystal of molecules, the gap in r²SCAN+rVV10 was typically 35 to 45% narrower than by G₀W₀ in our tests."], "caution": "Some of these results are doubtful; see the notes after them.", "values": {"electron_mass_mₑ": 2.3, "electron_masses_by_direction_mₑ": {"at 8° from the normal to the ab plane": 1.6, "along b": 2.2, "at 8° from a": 4.3}, "electron_density_of_states_mass_mₑ": 2.2, "effective_density_of_conduction_states_at_300_K_per_cm3": 8.1e+19, "conduction_bottom_at": "Γ", "distance_to_the_next_conduction_band_eV": 0.11, "hole_mass_mₑ": 6.9, "hole_masses_by_direction_mₑ": {"at 16° from [101]": 4.5, "along b": 9.2, "at 9° from [10−1]": 9.7}, "hole_density_of_states_mass_mₑ": 9.2, "effective_density_of_valence_states_at_300_K_per_cm3": 7.1e+20, "valence_top_at": "near k = (0.08, 0, 0.44)", "distance_to_the_next_valence_band_eV": 0.0}, "structure": {"cell": {"a": 7.403, "b": 10.992, "c": 11.136, "beta": 113.77}, "sites": [["C", "4e", 0.0056, 0.2015, 0.4576], ["C", "4e", 0.0885, 0.5429, 0.1922], ["C", "4e", 0.1118, 0.0296, 0.3596], ["C", "4e", 0.1502, 0.6427, 0.1355], ["C", "4e", 0.4531, 0.5817, 0.3431], ["H", "4e", 0.3984, 0.0438, 0.1219], ["H", "4e", 0.44, 0.6428, 0.4166], ["S", "4e", 0.2289, 0.1373, 0.4784], ["S", "4e", 0.2756, 0.042, 0.8098], ["S", "4e", 0.4039, 0.6668, 0.1924], ["Br", "4e", 0.0044, 0.6668, 0.4398], ["Br", "4e", 0.2536, 0.5871, 0.8118]], "relaxed_in": "r²SCAN+rVV10", "starting_structure": "a measured one from the Crystallography Open Database"}, "ground_state": {"method": "r²SCAN+rVV10", "program": "dft", "energy_above_hull_meV_per_atom": 279, "magnetic_order": "none"}, "notes_on_the_results": {"notes": ["HSE06 puts the valence top at zone-boundary point k = (0.5, 0, 0), so the holes' masses may differ from these."], "on_the_method": {"known_error": "We have no test on crystals of molecules or on bands as narrow as its holes', whose masses depend strongly on the functional, and whose real carriers often hop as small polarons."}}, "run_times": {"this_property": ["r²SCAN+rVV10 single point with band energies, 7 runs (48 atoms, 12 k-points): from 9 s (bands at 2 k-points) to 1.7 min (bands at 320 k-points) on 16 vCPUs (AMD EPYC), summing to 5.9 min.", "BoltzTraP2, band interpolation and Boltzmann transport (48 atoms, 15 bands, 475 irreducible k-points): 14 s on 4 vCPUs (AMD EPYC).", "Together these used 95 vCPU-minutes."]}}